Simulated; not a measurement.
{"formula": "LiAgSiF6", "space_group": "P-31c", "property": "relaxed structure and formation energy", "method": {"name": "r²SCAN", "program": "dft", "known_error": "On oxides and halides in our tests, it missed measured formation enthalpies by 0.07 eV per atom and volumes by 1% on average. Its competing phases and elements may have used any of our builds. Put on one zero, their energies agreed within 0.13 meV per atom in nine of ten, but about one magnetic run in fifty ended in another state."}, "notes": ["A learned potential took the relaxation's first steps, and DFT finished it. No distortion of lower symmetry was looked for, except any that an order of spins or orbitals brings, so the crystal may be unstable against one.", "The hull is built from a list of measured and predicted phases of these elements, in the same method. Most of those were relaxed by a learned potential and then loosely by DFT, which in a few left the potential's cell as it was.", "In our tests the cohesive energies of 22 transition metals missed by 0.4 eV per atom on average, and a compound carries its elements' errors in proportion.", "The formation energy is relative to bcc Li, fcc Ag, diamond Si and F₂ molecules.", "Our list of phases has no other structure of this formula, so none was compared.", "r²SCAN puts Cu's and Ag's filled d levels too high, so such a compound's gap is typically 1 to 2 eV too narrow, and can close."], "structure": {"cell": {"a": 4.971, "c": 10.345}, "sites": [["Li", "2c", "1/3", "2/3", 0.25], ["Ag", "2b", 0, 0, 0], ["Si", "2d", "2/3", "1/3", 0.25], ["F", "12i", 0.0457, 0.3948, 0.6563]], "relaxed_in": "r²SCAN", "before_relaxation": {"source": "a calculated one from the Alexandria database", "space_group": "P-31c", "cell": {"a": 5.101, "c": 10.442}, "sites": [["Li", "2c", "1/3", "2/3", 0.25], ["Ag", "2b", 0, 0, 0], ["Si", "2d", "2/3", "1/3", 0.25], ["F", "12i", 0.0488, 0.3979, 0.656]]}}, "values": {"formation_energy_eV_per_atom": -2.916, "energy_above_hull_meV_per_atom": 8, "cohesive_energy_eV_per_atom": 4.51, "band_gap_eV": 3.78, "gap_is_direct": true, "least_direct_gap_eV": 3.78, "density_g_per_cm3": 3.85, "volume_Å3_per_atom": 12.3, "magnetic_order": "none", "dimensions_of_bonding": 3, "is_polar": false, "nearest_neighbours_Å": {"Si–F": 1.7, "Li–F": 2.0, "Ag–F": 2.46}, "neighbours": {"Li": "6 F at 2.00 Å [LiF₆ octahedron, angles 71 to 99°]", "Ag": "6 F at 2.46 Å [AgF₆ octahedron, angles 82 to 98°]", "Si": "6 F at 1.70 Å [SiF₆ octahedron, angles 86 to 93°]", "F": "1 Si at 1.70 Å, 1 Li at 2.00 Å and 1 Ag at 2.46 Å"}, "shortest_distances_of_other_pairs_Å": {"Li–Si": 2.87, "Li–Ag": 3.86, "Ag–Si": 3.86}, "lowest_mixture_of_other_formulas": [{"formula": "Ag2SiF6", "space_group": "C2/m", "share_of_atoms": 0.5, "formation_energy_eV_per_atom": -2.465, "structure_is_from": "Alexandria"}, {"formula": "Li2SiF6", "space_group": "P321", "share_of_atoms": 0.5, "formation_energy_eV_per_atom": -3.384, "structure_is_from": "the Materials Project"}], "energy_above_that_mixture_meV_per_atom": 8}, "notes_on_the_results": {"notes": ["Through its 6 F, Li shares edges with 3 Si, and corners with 6 Ag. Through its 6 F, Ag shares corners with 6 Li and 6 Si. Through its 6 F, Si shares edges with 3 Li, and corners with 6 Ag.", "The relaxed crystal is itself among the listed phases, one from Alexandria.", "No moments survive from a start with parallel spins.", "The band gap is direct, at Γ. The valence bands are as high at M, to within 0.01 eV."]}, "run_times": {"relaxation_and_ground_state": ["The learned potential PET-MAD, first guess at the structure, which DFT may not use (18 atoms): 18 s on 4 vCPUs (AMD EPYC).", "r²SCAN single point, 2 runs (18 atoms): 11 s (48 k-points, spin-polarised) and 18 s (256 k-points) on 4 vCPUs (Intel Xeon).", "r²SCAN relaxation (18 atoms, 48 k-points, 3 steps): 8 s on 4 vCPUs (Intel Xeon).", "r²SCAN single point with band energies (18 atoms, 48 k-points, bands at 55 k-points): 7 s on 16 vCPUs (AMD EPYC).", "r²SCAN single point with band energies (18 atoms, 48 k-points, bands at 9 k-points): 6 s on 4 vCPUs (AMD EPYC).", "Together these used 5.9 vCPU-minutes."]}}